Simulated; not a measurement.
{"formula": "K2LiGaAs2", "space_group": "Cmce", "property": "band gap under pressure", "method": {"name": "r²SCAN, from cells of slightly less and more volume with the shape and atoms relaxed, at 0 K", "program": "dft", "known_error": "In our tests of r²SCAN on nine mostly stiff crystals without moments, the gap's dE/d ln V was on average 1.0 eV from the measured one and its dE/dP 7 meV per GPa, though a soft crystal's error per GPa can be many times that."}, "notes": ["The remaining notes are on the crystal's structure and ground state.", "The gap in r²SCAN is typically 20 to 30% too narrow, by our tests."], "values": {"gap_slope_with_pressure_meV_per_GPa": 144, "gap_slope_with_log_volume_eV": -3.97, "least_direct_gap_slope_with_log_volume_eV": -4.26, "hydrostatic_bulk_modulus_GPa": 27.6}, "structure": {"cell": {"a": 12.453, "b": 15.299, "c": 6.23}, "sites": [["K", "8e", 0.25, 0.1731, 0.25], ["K", "8f", 0, 0.1716, 0.7184], ["Li", "8d", 0.3798, 0, 0], ["Ga", "8d", 0.1317, 0, 0], ["As", "8e", 0.25, 0.407, 0.25], ["As", "8f", 0, 0.0926, 0.2111]], "relaxed_in": "r²SCAN", "starting_structure": "a measured one from the Crystallography Open Database"}, "ground_state": {"method": "r²SCAN", "program": "dft", "energy_above_hull_meV_per_atom": 0, "band_gap_eV": 1.31, "magnetic_order": "none"}, "notes_on_the_results": {"notes": ["With 2% less and more volume (steps of 0.02 in ln V), and the shape and atoms relaxed, the pressure changes by +0.59 and −0.52 GPa, which is a bulk modulus of 27.6 GPa. Each 1% of volume changes a by 0.24%, b by 0.49% and c by 0.27%.", "The r²SCAN gap changes by +81 meV when squeezed and by −78 meV when stretched, so dE/d ln V is −3.97 eV and dE/dP is 143.8 meV per GPa.", "The least direct gap changes by +87 meV when squeezed and by −83 meV when stretched, so its dE/d ln V is −4.26 eV and its dE/dP is 154.1 meV per GPa."]}, "run_times": {"this_property": ["r²SCAN relaxation in a fixed cell, 8 runs (24 atoms, 72 k-points): from 16 s (1 step) to 37 s (4 steps) on 16 vCPUs (Intel Xeon), summing to 3.7 min.", "r²SCAN single point with band energies, 3 runs (24 atoms, 16 k-points, bands at 22 k-points): 14 to 19 s each on 16 vCPUs (Intel Xeon), summing to 49 s.", "Together these used 73 vCPU-minutes."]}}